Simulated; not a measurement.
{"formula": "Ti6CO3N2", "space_group": "C2/m", "property": "orbital make-up of the electronic states", "method": {"name": "r²SCAN, with Löwdin's projections of the states", "program": "our DFT code", "known_error": "In our tests on 61 crystals, our DFT code and VASP agreed within 0.05 eV on a centre and 1 point on a share nine times in ten, but another choice of orbitals often changes a share by 10 to 60% of itself, and typically moves a centre by 0.1 eV, or by 0.3 for an early metal's d and 0.7 for a metal's p."}, "notes": ["Our DFT code projects the states on free atoms' orbitals, made orthogonal by Löwdin's method, and our own script averages over energy, so counts and shares are approximate.", "A shell's centre is the mean energy of the middle 80% of its filled states, over all its element's atoms, and its marks are the means around their 10% and 90% points. Its count includes its share of the bonds, so a formally empty shell has one too.", "What a shell has below the lowest energy that is counted, as in the 2s bands of N, O and F, is left out, so its count can be short.", "Energies are from the Fermi level, and states are counted down to −12 eV. A shell may have gaps between its marks, so its centre is a mean and needn't be a level. Weight in a distant band can pull a mark far out, and the centre too.", "Densities of states are of both spins, and are converged to about 5%, except beside narrow peaks and in dips. Those at the Fermi level are averaged over about 0.1 eV, so beside a steep edge they take in its tail.", "The rest of the states lies in shells that aren't named, such as most elements' outer s, or in no orbital, as between the atoms. Most metals' empty p shells aren't projected on, so their neighbours' counts and shares take in part of that weight."], "values": {"filled_shells": {"Ti 3d": {"electrons_per_atom": 2.6, "centre_eV": -3.62, "lower_mark_eV": -7.5, "upper_mark_eV": -0.3}, "C 2p": {"electrons_per_atom": 3.4, "centre_eV": -4.34, "lower_mark_eV": -6.2, "upper_mark_eV": -3.5}, "O 2p": {"electrons_per_atom": 5.0, "centre_eV": -6.92, "lower_mark_eV": -8.1, "upper_mark_eV": -5.1}, "N 2p": {"electrons_per_atom": 4.1, "centre_eV": -6.06, "lower_mark_eV": -7.6, "upper_mark_eV": -5.0}}, "states_at_the_fermi_level_per_eV_per_atom": 0.42, "mean_states_per_eV_per_atom_in_ranges_from_the_fermi_level": {"−1.5 to 0 eV": 0.33, "−0.3 to 0 eV": 0.43, "0 to 0.3 eV": 0.41, "0 to 1.5 eV": 0.68}, "shares_at_the_fermi_level_percent": {"Ti 3d": 91, "O 2p": 5, "N 2p": 2, "C 2p": 1, "the rest": 2}, "states_at_the_fermi_level_per_eV_per_atom_of_its_element": {"Ti 3d": 0.77, "C 2p": 0.041, "O 2p": 0.083, "N 2p": 0.045}}, "structure": {"cell": {"a": 13.226, "b": 3.01, "c": 6.073, "beta": 103.87}, "sites": [["Ti", "4i", 0.1602, 0, 0.0968], ["Ti", "4i", 0.1731, 0, 0.5674], ["Ti", "4i", 0.4949, 0, 0.7634], ["C", "2a", 0, 0, 0], ["O", "2c", 0, 0, 0.5], ["O", "4i", 0.3332, 0, 0.168], ["N", "4i", 0.3337, 0, 0.6675]], "relaxed_in": "r²SCAN", "starting_structure": "a calculated one from the Alexandria database"}, "ground_state": {"method": "r²SCAN", "program": "our DFT code", "energy_above_hull_meV_per_atom": 25, "magnetic_order": "none"}, "notes_on_the_results": {"notes": ["Within 1.5 eV of the Fermi level the density of states, per eV and atom and averaged over about 0.1 eV, is highest (1.48) at the upper end of that range. Within 1.5 eV of the Fermi level it is lowest (0.26) at −1.30 eV."]}, "run_times": {"this_property": ["Our DFT code, r²SCAN single point with density of states (12 atoms, 864 k-points, 5,324-point k-mesh for the density of states): 60 s on 16 vCPUs (AMD EPYC)."]}}